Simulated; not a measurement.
{"formula": "MgIn2S4", "space_group": "Imma", "property": "relaxed structure and ground state", "method": {"name": "r²SCAN+D3", "program": "dft", "in_general": "The crystal is relaxed with density functional theory in a plane-wave PAW code, using r²SCAN+D3, with spin. That is r²SCAN, a meta-GGA functional, with the D3(BJ) correction for dispersion forces. DFT starts from a learned potential's guess (PET-MAD or PET-OMat) where that lies near the starting structure, and from the starting structure too where the guess goes far. A few collinear magnetic orders are tried wherever a moment survives, and the relaxation keeps the starting symmetry unless such an order lowers it. All this is at 0 K, for perfectly ordered crystals, without zero-point energy, spin–orbit coupling or a Hubbard U. D3 adds an attraction between pairs of atoms, whose strength goes by their elements and their numbers of neighbours. It is used with Becke–Johnson damping and without its three-body term. D4 has one, but its pair terms differ too, since they depend on charges and have other fitted numbers. In the binding between layers, chains or molecules, that difference outweighed the triples in about half of 38 crystals that we compared. For some elements the pairs' strength can change abruptly with the number of neighbours, which put steps of up to 75 meV per atom in the energies of their measured crystals as we scaled the cells. Such steps turned up with Cr, Mn, Fe, Co, Ni, Ge, Mo, Tc, Ru, Pd, In, Sn, W, Re, Tl and Pb, though seldom with some of them.", "caveats": ["The real crystal is a cubic spinel that is mostly inverse, with Mg and In mixed on the octahedral sites. This is an ordered model of the wholly inverse one, in Imma, whose a and b axes lie at 45° to the cube's."]}, "notes": ["The dispersion term of r²SCAN+D3 can change abruptly with an atom's number of neighbours. As we scaled measured crystals' cells, this put steps of up to 5 meV per atom in the energies of some with In. We didn't check this crystal or its elements' references for such a step. One could make its cell and energy wrong."], "structure": {"cell": {"a": 7.628, "b": 7.539, "c": 10.681}, "sites": [["Mg", "4a", 0, 0, 0], ["In", "4c", 0.25, 0.25, 0.25], ["In", "4e", 0, 0.25, 0.6151], ["S", "8h", 0, 0.0117, 0.2416], ["S", "8i", 0.2281, 0.25, 0.0081]], "relaxed_in": "r²SCAN+D3", "starting_structure": "a guess, made by putting its elements into the structure of NiFe2O4 from the Materials Project", "before_relaxation": {"space_group": "Imma", "cell": {"a": 7.584, "b": 7.587, "c": 10.657}, "sites": [["Mg", "4a", 0, 0, 0], ["In", "4c", 0.25, 0.25, 0.25], ["In", "4e", 0, 0.25, 0.6225], ["S", "8h", 0, 0.0135, 0.2477], ["S", "8i", 0.2404, 0.25, 0.0084]]}}, "values": {"volume_Å3_per_atom": 21.94, "density_g_per_cm3": 4.13, "formation_energy_eV_per_atom": -1.063, "band_gap_eV": 1.6, "least_direct_gap_eV": 1.6, "magnetic_order": "none"}, "notes_on_the_results": {"notes": ["Relaxed MgIn₂S₄: space group Imma, 14 atoms in the primitive cell, 21.94 Å³ per atom, 4.13 g/cm³", "Neighbours: Mg has 6 S (4 at 2.57 and 2 at 2.58 Å) [MgS₆ octahedron, angles 85 to 95°]. In1 has 6 S (2 at 2.59 and 4 at 2.62 Å) [InS₆ octahedron, angles 85 to 95°]. In2 has 4 S (2 at 2.46 and 2 at 2.50 Å) [InS₄ tetrahedron, angles 104 to 115°]. S1 has 3 In (1 at 2.50 and 2 at 2.62 Å) and 1 Mg at 2.58 Å. S2 has 2 In at 2.46 and 2.59 Å and 2 Mg at 2.57 Å. The shortest Mg–Mg distance is 3.77 Å, Mg–In 3.78 Å and In–In 3.81 Å.", "Formation energy: −1.063 eV per atom, from hcp Mg (space group P6_3/mmc), fcc In (space group Fm-3m, not its usual form) and orthorhombic S₈ (space group Fddd).", "Magnetism: no moments survive from a start with parallel spins.", "Band gap (r²SCAN+D3): 1.60 eV, direct, at Γ. The valence bands are as high at a point near k = (0.42, 0, 0), to within 0.01 eV. Here k is in the reciprocal axes of the conventional cell."]}, "run_times": {"this_calculation": ["The learned potential PET-MAD, first guess at the structure, which DFT may not use (14 atoms): 12 s on 4 vCPUs (Intel Xeon).", "r²SCAN+D3 single point, 2 runs (14 atoms): 8 s (3×3×3 k-mesh, spin-polarised) and 11 s (5×5×5 k-mesh) on 4 vCPUs (AMD EPYC).", "r²SCAN+D3 relaxation (14 atoms, 3×3×3 k-mesh, 5 steps): 7 s on 4 vCPUs (AMD EPYC).", "r²SCAN+D3 single point with band energies (14 atoms, 3×3×3 k-mesh, bands at 55 k-points): 5 s on 16 vCPUs (AMD EPYC).", "r²SCAN+D3 single point with band energies, 2 runs (14 atoms, 3×3×3 k-mesh): 8 s (bands at 15 k-points) and 10 s (bands at 33 k-points) on 4 vCPUs (AMD EPYC).", "s-dftd3, D3 dispersion energies at several volumes (14 atoms): 1 s on 4 vCPUs (Intel Xeon).", "Together these used 5.1 vCPU-minutes."]}}